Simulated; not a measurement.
{"formula": "Rb2Pt(CO3)2", "space_group": "C2/m", "property": "effective masses", "method": {"name": "r²SCAN without spin–orbit coupling or phonons, as the bare bands' conductivity masses, averaged over each edge's carriers at 300 K", "program": "The DFT code and BoltzTraP2 26.3.1"}, "notes": ["A carrier's mass is the harmonic mean over directions.", "The distance to the next band is the least at one k-point, among the states within 0.1 eV of the edge.", "Spin–orbit coupling on its heavy atoms can change the masses markedly.", "Values are capped at 50 mₑ. A heavier mass is only rough, and the interpolation's noise can make it far too light.", "Coordinates of k are in the reciprocal axes of the conventional cell.", "The remaining notes are on the crystal's structure and ground state.", "In our tests on compounds of Rh, Ir, Pd, Pt or Au with oxygen or a halogen, the gap in r²SCAN was typically 30 to 50% narrower than HSE06's, which may itself be too wide."], "caution": "Some of these results are doubtful; see the notes after them.", "structure": {"cell": {"a": 12.024, "b": 5.055, "c": 6.348, "beta": 116.38}, "sites": [["Rb", "4i", 0.1934, 0, 0.7079], ["Pt", "2a", 0, 0, 0], ["C", "4i", 0.4984, 0, 0.7766], ["O", "4i", 0.3899, 0, 0.1761], ["O", "8j", 0.0677, 0.2823, 0.2541]], "relaxed_in": "r²SCAN", "starting_structure": "a calculated one from the Alexandria database"}, "values": {"electron_mass_mₑ": 0.91, "electron_masses_by_direction_mₑ": {"along b": 0.33, "along c": 4.2, "normal to the bc plane": "over 50"}, "electron_density_of_states_mass_mₑ": 4.1, "effective_density_of_conduction_states_at_300_K_per_cm3": 2.1e+20, "conduction_bottom_at": "zone-boundary point k = (0.5, 0.5, 0)", "distance_to_the_next_conduction_band_eV": 2.97, "hole_mass_mₑ": 3.3, "hole_masses_by_direction_mₑ": {"along b": 1.1, "along c": "over 50", "normal to the bc plane": "over 50"}, "hole_density_of_states_mass_mₑ": 11, "effective_density_of_valence_states_at_300_K_per_cm3": 9.5e+20, "valence_top_at": "zone-boundary point k = (0.5, 0.5, −0.5)", "distance_to_the_next_valence_band_eV": 0.52}, "ground_state": {"method": "r²SCAN", "program": "dft", "energy_above_hull_meV_per_atom": 21, "magnetic_order": "none"}, "notes_on_the_results": {"notes": ["Electrons, whose edge lies at the zone-boundary point k = (0.5, 0.5, 0): 0.33 mₑ along b, 4.24 along c and 8700 normal to the bc plane, with a harmonic mean of 0.91. Their density-of-states mass, with all bands and valleys, is 4.15 mₑ. At the edge's own wavevector, the next band lies 3.14 eV higher. Among the states within 0.1 eV of the edge, that vertical distance falls to about 2.97 eV.", "Holes, whose edge lies at the zone-boundary point k = (0.5, 0.5, −0.5): 1.12 mₑ along b, 76 along c and 2900 normal to the bc plane, with a harmonic mean of 3.30. Their density-of-states mass, with all bands and valleys, is 11.3 mₑ. At the edge's own wavevector, the next band lies 0.66 eV lower. Among the states within 0.1 eV of the edge, that vertical distance falls to about 0.52 eV.", "The gap of these bands, 1.70 eV, is well under HSE06's with spin–orbit coupling, 3.22, so their edges may be other states than the real ones, or have other shapes."], "on_the_method": {"known_error": "We have no test on bands as narrow as its holes', whose masses depend strongly on the functional, and whose real carriers often hop as small polarons."}}, "run_times": {"this_property": ["r²SCAN single point with band energies, 2 runs (11 atoms, 60 k-points): 10 s (bands at 2 k-points) and 18 s (bands at 88 k-points) on 4 vCPUs (Intel Xeon).", "r²SCAN single point with band energies, 4 runs (11 atoms, 60 k-points): from 5 s (bands at 238 k-points) to 18 s (bands at 267 k-points) on 16 vCPUs, summing to 40 s.", "BoltzTraP2, band interpolation and Boltzmann transport (11 atoms, 2 bands, 561 irreducible k-points): 6 s on 4 vCPUs (AMD EPYC).", "Together these used 13 vCPU-minutes."]}}